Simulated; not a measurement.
{"formula": "BaMg9In2", "space_group": "I4_1/amd", "property": "electric field gradients and quadrupole couplings", "method": {"name": "r²SCAN", "program": "dft", "known_error": "In our tests on 74 crystals, 83 quadrupole couplings of various elements lay typically 10% from the measured ones, and within 25% four times in five, though small ones can be far off."}, "notes": ["The gradients are for atoms at rest. Vzz is the tensor's principal value of largest size. A coupling is the size of eQVzz/h, for the isotope's tabulated quadrupole moment Q (Stone, IAEA, INDC(NDS)-0833, 2021). A site's number counts its element's sites in the structure's order.", "Spin–orbit coupling is left out, which can move the gradients at and beside In. In our tests it moved some heavy elements' by next to nothing, and Bi's in Bi₂Se₃ by over half."], "caution": "Some of these results are doubtful; see the notes after them.", "structure": {"origin_choice": 2, "cell": {"a": 12.331, "c": 8.017}, "sites": [["Ba", "4a", 0, 0.75, 0.125], ["Mg", "4b", 0, 0.25, 0.375], ["Mg", "32i", 0.1237, 0.0464, 0.1826], ["In", "8d", 0, 0, 0.5]], "relaxed_in": "r²SCAN", "starting_structure": "a calculated one from the Alexandria database"}, "values": {"sites": {"Ba": {"Vzz_1e21_V_per_m2": -1.73, "asymmetry": 0.0, "isotope": "137Ba", "quadrupole_coupling_size_MHz": 9.88, "highest_NQR_line_MHz": 4.94}, "Mg1": {"Vzz_1e21_V_per_m2": -0.08, "asymmetry": 0.0, "isotope": "25Mg", "quadrupole_coupling_size_MHz": 0.386, "highest_NQR_line_MHz": 0.116}, "Mg2": {"Vzz_1e21_V_per_m2": -0.51, "asymmetry": 0.22, "isotope": "25Mg", "quadrupole_coupling_size_MHz": 2.47, "highest_NQR_line_MHz": 0.733}, "In": {"Vzz_1e21_V_per_m2": -5.08, "asymmetry": 0.48, "Vzz_axis": "at right angles to c", "isotope": "115In", "quadrupole_coupling_size_MHz": 94.8, "highest_NQR_line_MHz": 15.5}}}, "ground_state": {"method": "r²SCAN", "program": "dft", "energy_above_hull_meV_per_atom": 12, "magnetic_order": "none"}, "notes_on_the_results": {"notes": ["By Löwdin's projections, In's p orbital along the axis of Vzz holds 1.34 electrons, and the two across it 1.25 each on average. These counts move charge from anions to cations, so they compare only between sites with like neighbours, and to about 0.03 electron. In our tests an imbalance of under 0.2 electron followed the gradient poorly.", "At Ba, Mg1 and Mg2, a coarser mesh of k-points may change the gradient by up to a quarter, or by 0.04 × 10²¹ V/m² where it is small."]}, "run_times": {"this_property": ["r²SCAN single point with electric field gradients, 2 runs (24 atoms): 13 s (160 k-points) and 21 s (320 k-points) on 16 vCPUs (AMD EPYC).", "r²SCAN single point (24 atoms, 160 k-points): 19 s on 16 vCPUs (AMD EPYC).", "Together these used 14 vCPU-minutes."]}}